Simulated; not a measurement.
{"formula": "Ti5Al2C3", "space_group": "R-3m", "property": "lattice thermal conductivity", "of": {"temperature_K": 300}, "method": {"name": "the phonons' Boltzmann equation with three-phonon, four-phonon and isotope scattering but none by electrons, and wave-like tunnelling between branches, on forces from r²SCAN", "program": "The DFT code, phono3py 4.13 and FourPhonon 1.3, with our own scripts for the force constants", "known_error": "In our test on six metals, against the lattice's part in published calculations that have the electrons' scattering, three came within 15% and three were about 2 to 4 times too high, and four carbides and nitrides that we checked for their high values were 4 to 9 times too high."}, "notes": ["The crystal is taken as perfectly ordered, and any mixing of its elements on one kind of site, as in a solid solution, would usually lower the conductivity, and greatly if their masses differ widely.", "The conductivity is a mean over directions, for the perfect lattice as it is at 0 K, whether or not that survives to this temperature.", "The force constants were fitted to the forces in 96 randomly displaced supercells, without the long-range forces of Born charges, which need a gap.", "In r²SCAN the crystal has no gap, or one of under 0.1 eV. Heat that electrons carry, which is most of a good metal's, is left out, and so is their scattering of phonons. In our test, InAs, InSb and black phosphorus, whose calculated gaps are under 0.1 eV, came within 13% of their measured conductivities. Cu, TiC and θ-TaN came within 15% of the lattice's part in published calculations that have that scattering, but W was 4 times as high. Al was about 2 to 3.5 times as high as published even without it.", "The strongest bonds set the cubic forces' share, which says little of a loosely held atom.", "The carriers' medians are weighted by the heat that each mode carries, and that of the free path needn't be the product of the other two. These medians follow whichever modes still carry the heat, so more scattering can raise them.", "The carriers' speed along a direction is only its part that way, and the figures that name no direction are of the mean.", "Branches are counted from the lowest at each wavevector.", "The phonons' mesh has 867 wavevectors, and a listed mode's share of the heat is that of all its equivalent wavevectors together. The modes nearest Γ also stand for the longer waves that the mesh misses, so their shares, and those of the lowest frequencies, depend on the mesh.", "Tunnelling between branches is in the conductivity, and is left out of the shares of the heat and of the medians. Tunnelling isn't calculated again for any figure in grains, with one isotope or without four-phonon scattering.", "The grains' walls are taken to scatter every phonon.", "The heat capacity and the diffusivity too are the vibrations' alone.", "The supercells' electrons are smeared by 0.2 eV, which weakens any anomaly that comes from the Fermi surface.", "Wavevectors q are in the reciprocal axes of the conventional cell."], "structure": {"cell": {"a": 3.064, "c": 48.531}, "sites": [["Ti", "3a", 0, 0, 0], ["Ti", "6c", 0, 0, 0.1903], ["Ti", "6c", 0, 0, 0.2845], ["Al", "6c", 0, 0, 0.0961], ["C", "3b", 0, 0, 0.5], ["C", "6c", 0, 0, 0.36]], "relaxed_in": "r²SCAN", "starting_structure": "a calculated one from the Materials Project"}, "values": {"conductivity_W_per_m_K": 28, "conductivity_by_axis_W_per_m_K": {"a": 36, "b": 36, "c": 13}, "isotopically_pure_conductivity_W_per_m_K": 31, "conductivity_in_100_nm_grains_W_per_m_K": 18, "lattice_thermal_diffusivity_mm2_per_s": 12, "isochoric_heat_capacity_MJ_per_m3_K": 2.39, "heat_carriers": {"median_free_path_nm": 45, "median_speed_km_per_s": 3.4, "median_lifetime_ps": 12, "percent_of_heat_capacity_that_carries_half_the_heat": 4.3}, "heat_carriers_along_the_best_direction": {"median_speed_km_per_s": 2.7, "median_lifetime_ps": 12, "percent_of_heat_capacity_that_carries_half_the_heat": 3.0}, "heat_carriers_along_the_worst_direction": {"median_speed_km_per_s": 2.4, "median_lifetime_ps": 14, "percent_of_heat_capacity_that_carries_half_the_heat": 0.77}, "frequency_below_which_heat_is_carried_cm-1": {"50%": 173, "90%": 260}, "percent_of_heat_by_frequency_cm-1": {"0 to 50": 5, "50 to 100": 20, "100 to 150": 17, "150 to 200": 18, "200 to 250": 26, "250 to 300": 11, "over 300": 4}, "percent_of_heat_by_branch": {"1": 11, "2": 11, "3": 12, "4": 6, "5": 11, "6": 9, "7 to 30": 40}, "modes_that_carry_the_most_heat": [{"branch": 3, "at": "q = (1/17, 0, 0)", "equivalent_wavevectors": 6, "frequency_cm-1": 67, "speed_km_per_s": 8.7, "lifetime_ps": 45, "percent_of_heat": 4.7}, {"branch": 1, "at": "q = (1/17, 0, 0)", "equivalent_wavevectors": 6, "frequency_cm-1": 40, "speed_km_per_s": 5.4, "lifetime_ps": 55, "percent_of_heat": 2.2}, {"branch": 1, "at": "q = (1/17, 0, 1)", "equivalent_wavevectors": 6, "frequency_cm-1": 55, "speed_km_per_s": 5.0, "lifetime_ps": 44, "percent_of_heat": 1.4}, {"branch": 1, "at": "q = (0, 1/17, 1)", "equivalent_wavevectors": 6, "frequency_cm-1": 55, "speed_km_per_s": 5.0, "lifetime_ps": 41, "percent_of_heat": 1.3}, {"branch": 7, "at": "q = (2/17, 1/17, 0)", "equivalent_wavevectors": 12, "frequency_cm-1": 171, "speed_km_per_s": 5.2, "lifetime_ps": 30, "percent_of_heat": 1.2}, {"branch": 2, "at": "q = (0, 1/17, 1)", "equivalent_wavevectors": 6, "frequency_cm-1": 55, "speed_km_per_s": 5.3, "lifetime_ps": 34, "percent_of_heat": 1.2}, {"branch": 3, "at": "q = (0, 0, 1)", "equivalent_wavevectors": 2, "frequency_cm-1": 57, "speed_km_per_s": 7.9, "lifetime_ps": 37, "percent_of_heat": 1.2}, {"branch": 5, "at": "q = (1/17, 1/17, 1)", "equivalent_wavevectors": 12, "frequency_cm-1": 122, "speed_km_per_s": 7.2, "lifetime_ps": 10, "percent_of_heat": 1.1}], "heat_capacity_weighted_anharmonic_linewidth_percent_of_frequency": 0.42, "cubic_forces_at_classical_thermal_displacements_percent_of_harmonic": 12, "four_phonon_percent_of_heat_carrying_phonons_scattering": 12, "tunnelling_percent_of_conductivity": 1}, "ground_state": {"method": "r²SCAN", "program": "dft", "energy_above_hull_meV_per_atom": 0, "magnetic_order": "none"}, "notes_on_the_results": {"notes": ["The conductivity would be 22% higher without four-phonon scattering, and 6% lower in the relaxation-time approximation.", "Our own correction for the longest sound waves, which phono3py's mesh samples poorly, gives 7% of the conductivity.", "A separate calculation of its harmonic spectrum, by frozen waves, found no imaginary mode at its own wavevectors."]}, "run_times": {"this_property": ["Drawing of randomly displaced supercells: 1 s on 4 vCPUs (AMD EPYC).", "r²SCAN single point, 100 runs: from 10 s (30 atoms, 48 k-points) to 80 s (50 atoms, 30 k-points) on 16 vCPUs, summing to 43 min.", "phono3py and FourPhonon, phonon Boltzmann transport with three-phonon scattering and randomly sampled four-phonon processes, after a fit of force constants to given forces (10 atoms, 867 three-phonon q-points): 3.6 min on 16 vCPUs (AMD EPYC).", "Together these used 12 vCPU-hours."]}}